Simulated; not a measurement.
{"material": "amorphous SiO₂/largely crystalline HfO₂ with an oxide layer of 75% Sc and 25% Ag", "family": "dipole layers between amorphous silica and largely crystalline hafnia", "design": {"dopant": "Sc", "codopant": "Ag", "share": 25}, "added_cations_1e14_per_cm2": {"Ag": 1.81, "Sc": 5.44}, "method": "Learned potentials made this structure. NEP89 quenched the two films, and PET-MAD relaxed them, and then, with every mass set to 25 u, melted the middle of the stack at 5000 K, held it at 3200 K for 4.5 ps, cooled it to 1400 K in 9 ps and then to 100 K, and relaxed it. r²SCAN at 500 eV (PAW, Γ point, dipole correction) then relaxed it for up to 12 steps, towards 0.12 eV/Å. Atoms tagged 0 stayed where the potentials put them, and those tagged 2 moved as one body. The undoped stacks' and crystalline oxides' values were calculated beforehand in the DFT code, with the same PAW files. A threshold shift is the vacuum step of a blank, which is the same stack with a layer of HfO₂, less this stack's.", "check_against_measurements": "This method missed its check: for six elements, differences between mean shifts were 0.32 V off, where 0.25 was allowed and predicting no change gives 0.44. That supports a large change's direction, and not its size. The other quantities are unchecked. No measured shift was compared for Ag. Measured with Sc alone, in other stacks: −0.05 V for a whole film of its oxide, with fixed charge taken out (Adachi et al., ECS Transactions 11(4), 157, 2007).", "limits": "There is no silicon channel, gate metal or fixed charge, and the layer was put at the interface by hand. The potentials have no explicit long-range electrostatics. PET-MAD's energies favour large dipoles more than r²SCAN's do, so it probably exaggerates differences between layers. The slab's free faces can set its gap. The melt's height is fixed by an assumed volume for each oxide, which the added thickness mostly repeats.", "note": "This is one small glass. Its step scatters from glass to glass by 0.6 to 1.2 V, depending on the layer, so only the mean of many is a prediction. A state's shares are as the DFT code divides it among the atoms, and another division would give other shares.", "zero_of_the_shifts": "The blank only adds HfO₂ to HfO₂, which should shift nothing, yet its vacuum step lies 0.26 ± 0.05 V from that of the stack with no layer, for an unknown cause. So the zero of these shifts is unsure by about that much, and those from the blank were mostly more negative than the measured ones.", "threshold_shift_of_all_cells_V": {"mean": -0.388, "standard_error": 0.074, "cells": 125, "mean_from_the_stack_with_no_layer": -0.122}, "r2SCAN": {"vacuum_step_hafnia_less_silica_eV": -0.566, "slab_gap_eV": 2.923, "highest_filled_state_shares": {"O": 0.46, "Si": 0.03, "Hf": 0.0, "Sc": 0.0, "Ag": 0.51}, "lowest_empty_state_shares": {"O": 0.39, "Si": 0.05, "Hf": 0.0, "Sc": 0.01, "Ag": 0.55}, "threshold_shift_V": -0.862, "largest_force_left_eV_per_angstrom": 0.114, "dopants": {"Ag": {"effective_coordination_number": 2.87, "oxygen_bond_angstrom": 2.272, "share_of_its_oxygens_on_Si": 1.0, "share_of_its_oxygens_on_Hf": 0.4}, "Sc": {"effective_coordination_number": 4.76, "oxygen_bond_angstrom": 2.082, "share_of_its_oxygens_on_Si": 0.65, "share_of_its_oxygens_on_Hf": 0.42}}, "Si_O_Si_bridges": 38, "oxygens_on_one_Si": 20, "O_O_bonds": 0}, "structure_from_the_learned_potentials": {"cell_angstrom": [10.5, 10.5, 29.0], "elements": "O Si Si Si O O O Si O O O Si Si O Si O Si Si Si O Si O O Si O O O Si Si O O O O O Si O O Si O O Si O O O O Si O O Si O O O O Si O Si O O O Si Si O O Si O O O O O O O O O O O O O O O Hf O O O Hf O O O Hf O O Hf O Hf O O O O Hf O O O Hf O O Hf O O Hf Hf Hf O O O Hf O Hf O O O O O Hf Hf Hf Hf O O O Hf Hf O O Hf O O O Hf Hf Hf O Hf O O O Sc Sc O O O Sc O O O Sc O O Ag Sc O O Sc Ag", "tags": "001111000001101110010001101001100011101001111100110101001111100011011110122121111112121212212111211222211221211221212212121221111222122211212221111111111111111111", "positions_angstrom": [[3.377, 3.662, 6.024], [4.443, 4.417, 7.008], [7.288, 6.732, 9.093], [1.506, 0.632, 14.876], [7.338, 8.861, 11.309], [8.392, 4.571, 11.971], [4.053, 10.207, 8.473], [3.452, 9.07, 7.47], [10.32, 10.194, 5.838], [0.429, 7.787, 7.121], [9.6, 4.135, 7.336], [6.382, 7.559, 11.688], [3.456, 8.694, 11.914], [0.727, 4.237, 5.38], [4.124, 0.516, 13.567], [5.691, 0.681, 13.832], [0.645, 7.385, 11.423], [1.226, 7.245, 8.469], [0.24, 4.218, 8.454], [2.44, 3.611, 13.92], [5.361, 7.169, 6.952], [0.87, 9.965, 8.293], [9.397, 2.346, 5.347], [8.781, 8.809, 10.551], [0.691, 1.313, 10.131], [4.699, 8.564, 6.566], [5.634, 0.448, 10.396], [9.644, 3.925, 5.749], [10.428, 0.563, 8.968], [0.06, 3.114, 12.135], [9.158, 10.215, 9.724], [4.219, 6.012, 6.885], [7.773, 5.666, 7.98], [6.551, 6.678, 5.96], [9.86, 4.442, 11.44], [5.309, 3.828, 11.072], [10.028, 4.03, 9.873], [0.819, 9.331, 6.792], [4.05, 4.772, 16.152], [2.749, 7.837, 8.308], [1.814, 3.294, 6.227], [8.556, 7.735, 9.329], [8.517, 1.594, 13.449], [2.139, 7.652, 12.077], [5.634, 1.21, 16.495], [4.123, 6.106, 15.165], [6.019, 4.172, 6.615], [0.948, 5.666, 8.566], [4.115, 0.361, 9.958], [3.507, 1.896, 9.892], [9.992, 1.498, 7.714], [6.771, 6.36, 10.581], [1.41, 1.772, 5.816], [4.062, 3.488, 10.12], [2.364, 9.515, 6.342], [7.235, 5.285, 6.47], [4.796, 7.904, 11.475], [3.129, 9.822, 10.787], [0.76, 7.788, 9.884], [9.97, 2.294, 13.482], [7.424, 4.188, 16.026], [4.112, 3.984, 8.533], [5.928, 7.349, 8.48], [10.37, 1.303, 6.133], [3.534, 1.389, 12.374], [0.73, 1.16, 13.505], [1.483, 3.366, 7.825], [8.787, 5.042, 16.455], [0.39, 5.777, 11.773], [6.702, 6.806, 13.035], [2.699, 3.983, 10.964], [8.346, 4.826, 5.354], [1.262, 9.58, 15.167], [3.35, 5.368, 21.836], [10.349, 0.117, 21.833], [3.146, 0.951, 14.84], [6.849, 7.895, 21.645], [8.012, 2.682, 16.283], [6.519, 4.582, 17.359], [3.239, 8.194, 19.594], [5.005, 6.788, 19.878], [1.623, 9.358, 19.814], [8.12, 3.93, 19.553], [10.35, 3.894, 23.221], [2.674, 6.925, 15.184], [8.598, 2.6, 23.593], [8.678, 1.261, 19.993], [1.6, 1.23, 22.115], [1.553, 1.867, 19.87], [5.099, 7.852, 23.601], [3.35, 3.892, 23.218], [8.645, 9.12, 19.544], [5.101, 1.23, 22.115], [6.749, 4.206, 14.578], [1.524, 4.234, 16.674], [3.049, 9.665, 17.565], [3.348, 2.641, 21.632], [10.462, 8.206, 19.474], [4.909, 1.536, 19.786], [1.603, 5.04, 23.652], [3.35, 0.114, 21.829], [8.6, 6.486, 22.132], [1.599, 2.6, 23.586], [3.465, 4.61, 18.84], [1.681, 5.525, 18.201], [8.6, 10.297, 23.649], [10.35, 5.37, 21.84], [6.691, 8.414, 19.564], [10.349, 9.15, 23.228], [7.167, 1.181, 15.214], [10.063, 1.857, 17.989], [5.1, 2.599, 23.587], [10.342, 2.645, 21.634], [8.349, 5.477, 18.45], [5.1, 5.039, 23.651], [1.976, 8.265, 16.467], [10.341, 7.897, 21.646], [8.597, 7.854, 23.607], [0.609, 7.226, 17.589], [6.848, 2.643, 21.633], [6.885, 6.971, 18.203], [8.599, 1.233, 22.118], [8.697, 0.174, 18.157], [5.102, 6.482, 22.129], [6.851, 3.892, 23.22], [1.568, 6.67, 19.997], [4.833, 9.348, 19.599], [10.497, 9.72, 17.926], [4.834, 0.376, 18.068], [3.35, 9.148, 23.224], [6.852, 5.368, 21.837], [1.601, 10.295, 23.646], [9.776, 2.905, 19.688], [5.099, 10.295, 23.647], [1.597, 7.854, 23.599], [8.602, 5.041, 23.653], [5.064, 5.937, 17.826], [3.375, 2.765, 19.555], [6.85, 9.148, 23.227], [10.405, 4.592, 18.606], [1.6, 6.483, 22.129], [6.851, 0.115, 21.833], [3.347, 7.893, 21.644], [8.941, 6.671, 19.936], [2.641, 5.035, 12.76], [10.208, 3.346, 16.508], [9.844, 8.331, 11.729], [3.716, 9.434, 13.323], [1.147, 1.602, 16.112], [2.906, 3.096, 15.79], [5.175, 6.948, 16.067], [6.723, 10.074, 18.319], [4.33, 5.668, 13.603], [6.504, 4.868, 12.671], [3.228, 1.842, 17.781], [10.086, 3.386, 14.605], [6.997, 1.384, 11.819], [1.905, 2.057, 11.52], [8.295, 10.481, 16.169], [3.178, 7.039, 17.871], [1.422, 0.645, 18.15], [7.132, 0.557, 8.878]]}, "structure_after_r2SCAN": {"cell_angstrom": [10.5, 10.5, 29.0], "elements": "O Si Si Si O O O Si O O O Si Si O Si O Si Si Si O Si O O Si O O O Si Si O O O O O Si O O Si O O Si O O O O Si O O Si O O O O Si O Si O O O Si Si O O Si O O O O O O O O O O O O O O O Hf O O O Hf O O O Hf O O Hf O Hf O O O O Hf O O O Hf O O Hf O O Hf Hf Hf O O O Hf O Hf O O O O O Hf Hf Hf Hf O O O Hf Hf O O Hf O O O Hf Hf Hf O Hf O O O Sc Sc O O O Sc O O O Sc O O Ag Sc O O Sc Ag", "tags": "001111000001101110010001101001100011101001111100110101001111100011011110122121111112121212212111211222211221211221212212121221111222122211212221111111111111111111", "positions_angstrom": [[3.377, 3.662, 6.024], [4.443, 4.417, 7.008], [7.27, 6.716, 9.102], [1.297, 0.605, 14.785], [7.3, 8.882, 11.272], [8.263, 4.62, 11.887], [4.053, 10.207, 8.473], [3.452, 9.07, 7.47], [10.32, 10.194, 5.838], [0.429, 7.787, 7.121], [9.6, 4.135, 7.336], [6.31, 7.617, 11.655], [3.362, 8.665, 11.853], [0.727, 4.237, 5.38], [3.949, 0.47, 13.516], [5.509, 0.659, 13.762], [0.574, 7.372, 11.4], [1.226, 7.245, 8.469], [0.24, 4.218, 8.454], [2.254, 3.574, 13.768], [5.361, 7.169, 6.952], [0.87, 9.965, 8.293], [9.397, 2.346, 5.347], [8.752, 8.809, 10.542], [0.653, 1.34, 10.131], [4.699, 8.564, 6.566], [5.458, 0.351, 10.576], [9.644, 3.925, 5.749], [10.428, 0.563, 8.968], [-0.114, 3.112, 12.081], [9.154, 10.199, 9.713], [4.219, 6.012, 6.885], [7.773, 5.666, 7.98], [6.551, 6.678, 5.96], [9.736, 4.454, 11.396], [5.263, 3.75, 11.04], [9.972, 4.05, 9.843], [0.819, 9.331, 6.792], [3.842, 4.761, 16.007], [2.749, 7.837, 8.308], [1.814, 3.294, 6.227], [8.543, 7.702, 9.353], [8.321, 1.601, 13.372], [2.083, 7.575, 12.033], [5.405, 1.27, 16.398], [3.921, 6.097, 15.034], [6.019, 4.172, 6.615], [0.948, 5.666, 8.566], [3.994, 0.334, 9.976], [3.442, 1.886, 9.847], [9.992, 1.498, 7.714], [6.698, 6.376, 10.583], [1.41, 1.772, 5.816], [3.989, 3.452, 10.09], [2.364, 9.515, 6.342], [7.235, 5.285, 6.47], [4.725, 7.927, 11.404], [2.969, 9.767, 10.73], [0.714, 7.785, 9.869], [9.774, 2.289, 13.409], [7.211, 4.207, 15.93], [4.112, 3.984, 8.533], [5.928, 7.349, 8.48], [10.37, 1.303, 6.133], [3.38, 1.333, 12.308], [0.543, 1.161, 13.415], [1.483, 3.366, 7.825], [8.566, 5.064, 16.351], [0.292, 5.767, 11.746], [6.589, 6.882, 13.02], [2.647, 4.003, 10.92], [8.346, 4.826, 5.354], [1.041, 9.55, 15.028], [3.047, 5.433, 21.718], [10.046, 0.182, 21.714], [2.938, 0.916, 14.761], [6.546, 7.961, 21.527], [7.796, 2.703, 16.186], [6.28, 4.603, 17.236], [2.976, 8.23, 19.469], [4.705, 6.843, 19.762], [1.352, 9.397, 19.682], [7.855, 3.964, 19.427], [10.047, 3.959, 23.103], [2.446, 6.865, 15.017], [8.295, 2.666, 23.474], [8.376, 1.312, 19.875], [1.296, 1.296, 21.997], [1.266, 1.905, 19.752], [4.795, 7.918, 23.483], [3.047, 3.958, 23.1], [8.354, 9.157, 19.46], [4.798, 1.295, 21.997], [6.565, 4.233, 14.469], [1.308, 4.228, 16.584], [2.788, 9.664, 17.427], [3.045, 2.707, 21.514], [10.18, 8.243, 19.357], [4.628, 1.584, 19.666], [1.3, 5.106, 23.534], [3.046, 0.18, 21.711], [8.296, 6.551, 22.014], [1.296, 2.665, 23.468], [3.215, 4.638, 18.724], [1.416, 5.552, 18.098], [8.297, 10.362, 23.531], [10.047, 5.435, 21.722], [6.402, 8.452, 19.453], [10.045, 9.215, 23.11], [6.963, 1.18, 15.127], [9.811, 1.863, 17.879], [4.796, 2.664, 23.469], [10.039, 2.711, 21.516], [8.094, 5.507, 18.34], [4.797, 5.105, 23.533], [1.765, 8.226, 16.318], [10.037, 7.962, 21.528], [8.294, 7.919, 23.489], [0.375, 7.247, 17.443], [6.545, 2.709, 21.515], [6.606, 6.985, 18.115], [8.296, 1.299, 22.0], [8.414, 0.198, 18.069], [4.798, 6.547, 22.011], [6.548, 3.958, 23.102], [1.287, 6.708, 19.872], [4.549, 9.405, 19.499], [10.195, 9.737, 17.834], [4.572, 0.418, 17.946], [3.046, 9.214, 23.106], [6.548, 5.434, 21.719], [1.298, 10.361, 23.528], [9.506, 2.923, 19.568], [4.795, 10.361, 23.529], [1.294, 7.919, 23.481], [8.298, 5.107, 23.535], [4.81, 5.946, 17.712], [3.092, 2.792, 19.432], [6.546, 9.213, 23.109], [10.157, 4.606, 18.498], [1.296, 6.548, 22.011], [6.547, 0.181, 21.714], [3.044, 7.959, 21.526], [8.68, 6.71, 19.809], [2.464, 5.078, 12.688], [9.98, 3.354, 16.42], [9.803, 8.336, 11.729], [3.571, 9.383, 13.28], [0.912, 1.573, 16.01], [2.683, 3.092, 15.693], [4.932, 6.964, 15.95], [6.441, 10.077, 18.188], [4.186, 5.674, 13.476], [6.37, 4.952, 12.607], [2.958, 1.862, 17.662], [9.902, 3.392, 14.519], [6.598, 1.898, 11.845], [1.777, 2.128, 11.571], [8.06, 10.481, 16.082], [2.929, 7.046, 17.732], [1.142, 0.636, 18.05], [7.106, 0.629, 9.303]]}, "run_times": ["melt and quench of 2 cells with the learned potential PET-MAD, 64 runs (162 atoms): 1,986 to 4,595 s each on 4 vCPUs (AMD EPYC, Intel Xeon).", "r²SCAN relaxation, 125 runs (162 atoms): 136 to 668 s each on 16 vCPUs (AMD EPYC, Intel Xeon).", "HSE06 single point, 4 runs (162 atoms): 524 to 683 s each on 16 vCPUs (AMD EPYC)."]}